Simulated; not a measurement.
{"film": "amorphous In₂O₃ (in cells of 150 atoms)", "defect": "an oxygen vacancy", "series": "Oxygen vacancies in amorphous In₂O₃ (in cells of 150 atoms), from site to site", "method": "Plane-wave PAW DFT in our DFT code, at the one k-point (¼, ¼, ¼) and at the film's own fixed lattice. r²SCAN found the structures, with the middle of a smooth cutoff at 330 eV in the searches and then at 540 eV. HSE06, DD-PBE0 and HISS are single points at those structures, at 510 eV. DD-PBE0 has 1/ε∞ = 0.238 of exact exchange, by the film's calculated ε∞, and HISS is a double range-separated hybrid. An even number of electrons was relaxed without spin, and then tested for a lower magnetic state in r²SCAN, but in the hybrids only at saddles with a narrow gap. \"HSE06, relaxed\" is no single point, but has each structure converged again in HSE06. At each charge DFT relaxed starting structures about the site, and for a full shell that stayed there a learned potential proposed more. The lowest form at the site was taken, which needn't be the lowest in the cell. Where hops were searched, it then settled, step by step, into any lower minimum that it reaches with its electrons kept, either over less than 0.2 eV or, if that minimum is no hop away, by a way no higher than its lowest hop. Values are for the settled form unless they say otherwise. A vacancy lies at that O site of the perfect film which is left over when all O are matched to those by the least movement, so it can move while trapped electrons stay on some of the same metals. An ionised one often settles at another site, and its main level then includes that move. Annealing, which wasn't done, would let an ionised one find lower sites and the glass close up further about it, and so raise its levels. Where no other start held two electrons, some moved metals or an O by 1 to 3 Å to make room for them, and how fast such a form arises is unknown. A formation energy has the Fermi level at the conduction edge, counts O from ½O₂ and H from ½H₂ at rest, and has Kumagai and Oba's correction for a charge's images. A level (q/q′) is the Fermi level at which those charges tie. Levels are counted from the same method's conduction edge in the perfect cell, with its atoms at rest, so a negative one is in the gap and a positive one in the band. That edge is at Γ, from a 2×2×2 mesh. Electrons that spread over more than a quarter of the atoms are the band's, and give no value. Atoms' shares and charges, lengths and harmonic wavenumbers are r²SCAN's. A free energy adds the ideal gas and three modes for each atom that comes or goes, and no other change in the film's vibrations or edges. To see whether the glass itself had relaxed, each full shell's form was undone, with any missing O put back in the best of up to 25 holes. A form one hop away wasn't, and may include such a gain. It's the end of one of the lowest few hops, and others may end lower. A metal counts as bonded to O and to H within 2.65 and 2.45 Å for In. A bond to O is broken or made if it passes that by 0.15 Å on both sides. Coordinates are in Å from the O, the vacant site, the H or the middle of two H.", "film's_making": "The film is modelled by 6 cubic and periodic cells of 150 atoms, with no surface and no hydrogen of their own. They're fully oxidised (In at +3), so no cation dopes them, and they have no carriers. A learned potential cooled each from a melt, at 30 K/ps from 1,900 to 700 K, at no pressure. 6 more of this film's cells were dropped for beginning to crystallise. r²SCAN relaxed the cells to zero pressure, though a cube keeps a shear stress, mostly of 1 to 2 GPa, and aged them: it put a vacancy (neutral, and +2) or a proton at each O, or a hydride beside each metal atom, relaxed, undid that and relaxed again, and kept forms that were over 0.04 eV lower with no O–O or metal–metal bond. A wider search can still find lower ones. A sputtered or ALD film isn't made so, and its structure may differ.", "known_errors": "A random sample of defects was repeated, across some tens of amorphous oxides of In or Sn with various other cations. At the same structures, 34 r²SCAN levels differed in VASP by 0.03 eV, and 70 formation energies by 0.05 (root mean squares; 2 and 4% of the gap). From each method's conduction edge, 136 levels lay on average 0.53 eV higher in r²SCAN than in the RPA with G₀W₀'s edge, and 0.38 higher in HSE06 (20 and 14% of G₀W₀'s gap). DD-PBE0's and HISS's differed from the RPA's by 2 and 4% of it (root mean squares), though their gaps are 19 and 23% wider. None of those was a one-electron level, or that of a hydroxyl's own search. The following tests are of the same methods in amorphous In–Ga–Zn oxides, and not in this film. At 34 sites r²SCAN's search was repeated with twice the effort and another seed. Of their 60 forms, 49 kept their energy within 0.05 eV. Seven came out lower, by up to 0.4 eV (about 30% of r²SCAN's gap), and four higher, by up to 0.75. Forms in five compositions were relaxed again in cells eight times as large, in r²SCAN at the lower cutoff and with no new search. Some bare vacancies then gave their electrons to the band, and fell by 0.4 to 1.5 eV (30% of r²SCAN's gap or more), so the small cell can hold forms that a film wouldn't. They were all three neutral ones whose filled level lay within 0.3 eV of the conduction edge, three of 13 from there to 0.7, and seven of nine at +1 within 0.6, but none of 13 deeper forms. With electrons kept at the defect, 39 levels moved by 0.05 eV (root mean square; 4% of that gap), and 81 formation energies by 0.06, but 20 others, in which more than five atoms move over 0.5 Å, by 0.18 (15%). Where the ionised vacancy barely stays at its site, how far it settles depends on the search. ", "lab_check": "Nothing that this method gives for defects in this film has been checked against measurements. Against six measured amorphous oxides with Sn or Mg, HSE06's gaps were on average 31% too narrow, and HISS's and DD-PBE0's 12 and 15% off (root mean squares). What follows is of the same method in oxides of In, Ga and Zn alone. We found no measured thermodynamic level or formation energy of this defect in an amorphous film, so those and their trends with composition are unchecked. In crystalline ZnO, each method makes the vacancy deep, with no stable +1 charge, as is observed. Its filled level's depth there was 32% (1.0 eV) less than its absorption peak's energy in HSE06, which misses our bar of 0.8 eV, and 9 to 11% less in DD-PBE0 and HISS. With no bar set, 53 neutral vacancies' filled levels in amorphous InGaZnO₄ were compared with the mean optical depths of states in two sorts of transistor, which were put down to vacancies only by comparison with DFT. On average HSE06's were 17 and 31% too shallow, DD-PBE0's 36 and 13% too deep, and HISS's within 15%. HSE06's gap of amorphous InGaZnO₄ is 21% under measured ones, and DD-PBE0's and HISS's are 8 to 9% over.", "cell": {"atoms": "In60 O90", "side_Å": 12.55, "film's_density_g/cm³": 7.01}, "site": "cell 3, site 101 (In3), an O that was chosen at random, apart from its cell's others", "that_O_in_the_perfect_film": {"its_metals_(and_how_many_O_each_has)": "In at 2.07 Å (6 O), In at 2.18 Å (5 O), In at 2.24 Å (6 O)", "Bader_charge_e": -1.29, "electron's_potential_energy_over_the_mean_at_O_eV": 0.2, "atoms_within_3.5_Å_xyz": "O 0.00 0.00 0.00; In -1.27 -1.51 -0.63; In 1.74 -0.76 1.07; In -0.06 2.04 0.91; O 2.10 1.36 1.20; In -0.98 1.30 -2.37; O -0.60 1.01 2.63; O -0.41 2.73 -1.04; O 0.79 -1.89 -2.13; O -1.88 -2.10 1.31; O -1.72 -0.63 -2.60; O 0.76 -2.28 2.21; In -1.00 -1.05 2.97; In 2.39 -0.50 -2.25; O 3.00 -1.39 -0.37; O 1.04 1.10 -3.07"}, "cell's_gap_eV": {"r²SCAN": 1.03, "HSE06": 1.96, "DD-PBE0": 2.54, "HISS": 2.91, "HSE06, relaxed": 2.03}, "calculated_static_permittivity_in_the_correction": 16.6, "charges": [{"charge": "+2", "starting_structures": "27, of which 9 went to another place or bonding", "has_settled_at_another_O_site": {"its_metals_(and_how_many_O_each_has)": "In at 2.10 Å (6 O), In at 2.14 Å (6 O), In at 2.16 Å (6 O)", "Bader_charge_e": -1.29, "electron's_potential_energy_over_the_mean_at_O_eV": 0.68}, "from_the_chosen_site_Å": 4.61, "film's_change": {"furthest_move": "O by 2.65 Å", "move_over_0.5_Å": "6 O", "bonds_broken": "5 In–O", "bonds_made": "4 In–O"}, "atoms_within_3.5_Å_xyz": "O 0.96 1.37 1.32; O -0.36 1.42 -1.66; In -1.39 -0.38 -1.85; In 1.90 -1.46 -0.47; O 0.44 -1.53 -2.00; In -0.25 2.59 0.07; O -2.30 -1.66 -0.34; O -0.62 -0.98 2.69; O 0.68 -2.86 1.05; O -2.27 2.14 0.33; O 2.71 0.10 -1.70; In -1.44 -2.57 1.35; In 0.07 0.97 3.11; O 2.90 -1.10 1.29", "formation_energy_eV": {"r²SCAN": 0.51, "HSE06": 0.54, "DD-PBE0": 1.06, "HISS": 1.57, "HSE06, relaxed": 0.62}, "of_which_the_images'_correction_in_r²SCAN_eV": 0.26, "formation_energy_at_the_chosen_site,_before_it_settles_eV": {"r²SCAN": 2.3, "HSE06": 2.16, "DD-PBE0": 2.69, "HISS": 3.13, "HSE06, relaxed": 2.22}}, {"charge": "+1", "starting_structures": "4, of which 4 gave electrons to the conduction band", "no_form": "r²SCAN found none here, and the hybrids weren't tried."}, {"charge": "0", "starting_structures": "34, of which 9 gave electrons to the conduction band", "trapped_electrons": {"of_the_highest_filled_level": "In with 5 O has 19% (and gains 0.60 e), In with 4 O has 9% (and gains 0.29 e)", "closest_of_those_metals": "In–In at 3.35 Å, against 3.54 in the perfect film"}, "film's_change": {"furthest_move": "In by 0.17 Å"}, "atoms_within_3.5_Å_xyz": "In -1.13 -1.45 -0.59; In 1.71 -0.85 1.08; In -0.07 2.20 0.98; O 1.97 1.31 1.10; O -0.60 0.94 2.51; O -0.43 2.66 -1.01; O 0.81 -1.84 -2.08; In -1.02 1.34 -2.47; O -1.88 -2.12 1.32; O -1.70 -0.61 -2.60; O 0.74 -2.34 2.25; In -1.03 -1.09 2.98; O 3.03 -1.36 -0.36; In 2.45 -0.51 -2.28; O 1.02 1.10 -3.07", "trapped_electrons'_Kohn–Sham_level_eV": {"r²SCAN": 0.12, "HSE06": -0.17, "DD-PBE0": -0.71, "HISS": -0.46, "HSE06, relaxed": -0.37}, "formation_energy_eV": {"r²SCAN": 3.32, "HSE06": 3.13, "DD-PBE0": 3.15, "HISS": 3.68, "HSE06, relaxed": 3.13}}], "level_(+2/0)_from_the_conduction_edge_eV": {"r²SCAN": 1.4, "HSE06": 1.29, "DD-PBE0": 1.04, "HISS": 1.06, "HSE06, relaxed": 1.25}, "stable_charge_at_the_conduction_edge,_before_any_hop": {"r²SCAN": "+2", "HSE06": "+2", "DD-PBE0": "+2", "HISS": "+2", "HSE06, relaxed": "+2"}, "those_methods_agree_on_it": true, "levels_with_every_charge_at_the_chosen_site_eV": {"(+2/0)": {"r²SCAN": 0.51, "HSE06": 0.49, "DD-PBE0": 0.23, "HISS": 0.28, "HSE06, relaxed": 0.45}}, "notes": ["At charge 0, in r²SCAN and HSE06, the highest filled level lies over the conduction edge or within 0.3 eV of it, so in a larger cell the band may take its electrons.", "At charge 0, r²SCAN's search found a way under 0.2 eV high on which it gives electrons to the conduction band."], "note_on_the_runs": "A run of rough relaxations has up to four, with the time of all and the steps of the longest.", "run_times": ["rough r²SCAN relaxations of a search, in our DFT code, 36 runs (149 to 150 atoms): 38 to 2,217 s each on 4 vCPUs (AMD EPYC, Intel Xeon).", "relaxations with a learned potential, and not DFT, 2 runs (149 atoms): 5 to 6 s each on one shared H100.", "r²SCAN relaxation and single point, in our DFT code, 5 runs (149 to 150 atoms): 199 to 759 s each on 8 vCPUs (Intel Xeon).", "single points in HSE06, DD-PBE0, HISS, with the search for lower states, in our DFT code, 3 runs (149 atoms): 542 to 2,080 s each on 16 vCPUs (AMD EPYC, Intel Xeon).", "HSE06 relaxation and single point, in our DFT code, 3 runs (149 atoms): 326 to 741 s each on 16 vCPUs (AMD EPYC, Intel Xeon).", "the molecule O₂ in each method, in our DFT code (2 atoms): 202 s on 8 vCPUs (AMD EPYC).", "r²SCAN force constants by finite differences, in our DFT code (150 atoms): 141 s on 8 vCPUs (AMD EPYC).", "single points in HSE06, DD-PBE0, HISS, with the search for lower states, in our DFT code (150 atoms): 41 s on one H100.", "HSE06 relaxation and single point, in our DFT code (150 atoms): 18 s on one H100.", "single points in r²SCAN, HSE06, DD-PBE0, HISS, with the search for lower states, in our DFT code (150 atoms): 2,017 s on 32 vCPUs (AMD EPYC).", "single points in HSE06, with the search for lower states, in our DFT code (150 atoms): 684 s on 32 vCPUs (AMD EPYC)."]}